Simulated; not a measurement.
{"formula": "V3O4F2", "space_group": "Pc", "property": "refractive index and optical absorption", "method": {"name": "r²SCAN+U by independent particles, moved to HSE06's gap, without excitons, local fields, phonons or spin–orbit coupling", "program": "dft", "known_error": "We have no test on magnets, and in our tests on 54 other crystals with direct gaps over 1.2 eV, it missed the refractive index measured below the gap by 3% on average."}, "notes": ["HSE06 can hold up moments and open a false gap in a compound that is really a metal, as many with one d electron or a mixed valence are.", "The onsets share the error of HSE06's gap. In our tests on seven magnetic oxides of Ti or V, HSE06's gap was 0.9 to 2.2 eV wider than the measured one.", "Coordinates of k are in the reciprocal axes of the conventional cell.", "The remaining notes are on the crystal's structure and ground state.", "In our tests on oxides, the gap in r²SCAN with a U missed measured ones by 0.5 eV on average, and was about as often too wide as too narrow.", "r²SCAN+U can choose the wrong magnetic order, or give one to a crystal that really has none."], "caution": "Some of these results are doubtful; see the notes after them.", "values": {"refractive_index_at_long_wavelengths": 2.48, "electronic_permittivity": 6.17, "refractive_index_at_589_nm": 3.32, "refractive_index_at_589_nm_by_polarisation": {"nearly perpendicular to the bc plane": 2.58, "at 4° from c": 3.2, "along b": 4.06}, "birefringence_at_long_wavelengths": 0.277, "birefringence_at_589_nm": 1.481, "abbe_number": null, "onset_of_direct_absorption_at_1_per_μm_eV": 1.86, "onset_above_band_gap_eV": 0.11, "onset_of_direct_absorption_at_10_per_μm_eV": 1.92, "direct_absorption_at_589_nm_per_μm": 25, "efficiency_of_an_ideal_solar_cell_0.5_μm_thick_by_direct_absorption_percent": 24.4}, "structure": {"cell": {"a": 4.561, "b": 4.582, "c": 10.239, "beta": 116.73}, "sites": [["V", "2a", 0, 0.2237, 0], ["V", "2a", 0.2332, 0.2706, 0.3145], ["V", "2a", 0.6183, 0.2533, 0.6597], ["O", "2a", 0.2418, 0.0589, 0.4894], ["O", "2a", 0.2997, 0.448, 0.1511], ["O", "2a", 0.9097, 0.0648, 0.1555], ["O", "2a", 0.9726, 0.4316, 0.8285], ["F", "2a", 0.5792, 0.0426, 0.8296], ["F", "2a", 0.6408, 0.4563, 0.484]], "relaxed_in": "r²SCAN+U (U = 1 eV on V)", "starting_structure": "a calculated one from the Materials Project"}, "ground_state": {"method": "r²SCAN+U", "program": "dft", "energy_above_hull_meV_per_atom": 7, "magnetic_order": "ferromagnetic"}, "notes_on_the_results": {"notes": ["Every transition is moved up by 1.30 eV, which makes the least direct gap 1.80 eV, as in HSE06. The band gap in HSE06 is 1.75 eV, and without phonons nothing is absorbed between the two.", "The transition across r²SCAN+U's least direct gap, at the zone-boundary point k = (0.5, 0, −1), is forbidden or nearly so: its Kane energy 2|p|²/m is under 0.01 eV. No transition at that point up to 3.0 eV higher has a mean Kane energy of 1 eV.", "The polarisations' onsets lie close together: their spread, from where one reaches 1 per μm to where all do, is 0.01 eV.", "Up to 9 eV, the mean ε₂, smoothed by 0.1 eV, has peaks of 7.4 at 2.2 eV and 3.9 at 5.9 eV.", "Light of 589 nm lies above the direct gap, so the index there is the real part of a complex one, which we haven't tested and which can change fast with the wavelength. The mean index doesn't rise from 656 nm to 486, where it is 3.69 and 2.15, so it has no Abbe number.", "Sunlight (AM1.5G) offers 21.0 mA/cm² above the band gap of 1.75 eV, of which a film 500 nm thick on a mirror, with no reflection at its front, absorbs 18.3. With only the radiative loss of a perfect absorber with that gap, a film's efficiency would be 24.4%. That is as uncertain as the absorption near the edge.", "The shift exceeds the gap that it corrects, so the strength of the absorption near the edge is uncertain. Where that absorption is strong, the index is uncertain too, even at long wavelengths. In a magnet one shift for all transitions is crude, and those within an ion's own shell, which colour many such crystals, are missing.", "The remaining notes are on the crystal's structure and ground state.", "The crystal's structure is within 0.1 Å of space group P2_1/c.", "Another structure of this formula, one from the Materials Project in space group Pmn2_1, lies 5 meV per atom below the crystal.", "The gap depends on the magnetic order: on the k-points of the final runs in r²SCAN+U, an order with opposed spins at +10.7 meV per V has a gap about 0.4 eV wider than the given order's."]}, "run_times": {"this_property": ["HSE06 single point with band energies (18 atoms, 50 k-points, bands at 10 k-points, spin-polarised): 97 s on 16 vCPUs (AMD EPYC).", "r²SCAN+U single point with independent-particle optics (18 atoms, 192 k-points, 158 bands, k·p interpolation between the k-points, spin-polarised): 90 s on 16 vCPUs (AMD EPYC).", "r²SCAN+U single point with independent-particle optics (18 atoms, 192 k-points, 1 k-point for the optics, 51 empty bands, spin-polarised): 1.7 min on 16 vCPUs (AMD EPYC).", "Together these used 77 vCPU-minutes."]}}